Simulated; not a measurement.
{"formula": "Pb4Fe3O8Br", "space_group": "P4/mmm", "property": "altermagnetism and spin splitting", "method": {"name": "r²SCAN+U (U = 2.5 eV on Fe)", "program": "dft", "known_error": "Its classing of a given order agreed with a second analysis for all 137 antiferromagnets in our tests, so it is as sure as the calculated order and structure."}, "notes": ["The values leave out spin–orbit coupling.", "The remaining notes are on the crystal's structure and ground state.", "In our tests on oxides, the gap in r²SCAN with a U missed measured ones by 0.5 eV on average, and was about as often too wide as too narrow.", "With spin–orbit coupling a gap in r²SCAN+U is usually too narrow, so it needn't be nearer the real one than the gap without.", "r²SCAN+U can choose the wrong magnetic order, or give one to a crystal that really has none."], "caution": "The crystal's structure or ground state is in some doubt; see the notes after the results.", "structure": {"cell": {"a": 3.933, "c": 15.661}, "sites": [["Pb", "2g", 0, 0, 0.1131], ["Pb", "2g", 0, 0, 0.3704], ["Fe", "1c", 0.5, 0.5, 0], ["Fe", "2h", 0.5, 0.5, 0.2499], ["O", "2f", 0, 0.5, 0], ["O", "2h", 0.5, 0.5, 0.1311], ["O", "4i", 0, 0.5, 0.2811], ["Br", "1d", 0.5, 0.5, 0.5]], "relaxed_in": "r²SCAN+U (U = 2.5 eV on Fe)", "starting_structure": "a calculated one from the Materials Cloud three-dimensional crystals database, as copied in the data set Massive Atomic Diversity"}, "values": {"is_altermagnet": false, "largest_spin_moment_within_a_sphere_μB": 3.88}, "measured": ["Measured: ordered moment 4.01 μB (for Fe, 10 K, neutron powder diffraction)."], "ground_state": {"method": "r²SCAN+U", "program": "dft", "energy_above_hull_meV_per_atom": 22, "magnetic_order": "antiferromagnetic"}, "notes_on_the_results": {"notes": ["In the calculated order, spins are opposed in all of the Fe1–Fe2 pairs at 3.91 Å and in all of the Fe1–Fe1 pairs at 3.93 Å. An element's sites are numbered as they come in the structure. The real crystal's pattern can be another.", "It isn't an altermagnet, since a translation takes one spin's atoms to the other's, which makes the two spins' bands the same at every k-point. None of the orders that were searched is one.", "The remaining notes are on the crystal's structure and ground state.", "In rougher runs, whose k-points may differ, another magnetic order has nearly the lowest one's energy, and a gap in r²SCAN+U that is about 0.3 eV narrower.", "The ground state's band edges weren't searched for again with spin–orbit coupling, so its gap with that may be too wide."]}}